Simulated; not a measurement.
{"formula": "AgCr2O6", "space_group": "P-1", "property": "magnetic ordering temperature, exchange couplings and magnons", "method": {"name": "r²SCAN+U (U = 1 eV on Cr) fit to collinear orders' energies, with a classical Monte Carlo", "program": "The DFT code and UppASD 6.0.2", "known_error": "On oxides and fluorides with a U it was mostly too low, and came within a quarter of the measured ordering temperature for 7 of 9 in our first test but only 1 of 11 in a second, where it gave 0.1 to 2 times the measured one, and it was far too high for a ferromagnetic iodide."}, "notes": ["These values belong to the calculated collinear order, which may well not be the real one, and another order would have others.", "The couplings are from the energies of collinear orders, with the relaxed crystal held. 24 runs were made, in cells of up to 36 atoms. The k-meshes have 40 to 80 points.", "The Curie–Weiss temperature is much rougher than an ordering temperature, and can have the wrong sign where couplings compete.", "A coupling's neighbours are the number of such pairs that an atom of its first site has, on average.", "With the same couplings, quantum spins S would have mean-field and Curie–Weiss temperatures (S + 1)/S times as large as these classical ones.", "With a U the couplings and magnons may still be too strong. Classical spins order too low, which can hide that in the temperature.", "An element's sites are numbered as they come in the structure.", "The remaining notes are on the crystal's structure and ground state.", "r²SCAN+U can choose the wrong magnetic order, or give one to a crystal that really has none."], "caution": "Some of these results are doubtful; see the notes after them.", "structure": {"cell": {"a": 5.581, "b": 7.108, "c": 7.19, "alpha": 83.53, "beta": 76.65, "gamma": 76.24}, "sites": [["Ag", "2i", 0.2455, 0.0983, 0.4012], ["Cr", "2i", 0.2296, 0.1944, 0.8879], ["Cr", "2i", 0.2743, 0.6129, 0.2838], ["O", "2i", 0.0456, 0.628, 0.1578], ["O", "2i", 0.1739, 0.7743, 0.4407], ["O", "2i", 0.18, 0.0949, 0.1018], ["O", "2i", 0.325, 0.4013, 0.39], ["O", "2i", 0.3297, 0.0523, 0.7113], ["O", "2i", 0.4549, 0.3458, 0.8636]], "relaxed_in": "r²SCAN+U (U = 1 eV on Cr)", "starting_structure": "a calculated one from the Alexandria database"}, "values": {"curie_temperature_K": null, "mean_field_temperature_K": 28, "curie_weiss_temperature_K": 28, "model_keeps_the_order": true, "magnon_bandwidth_meV": 27, "mean_spins_with_what_they_induce_μB": {"Cr1": 1.0}, "chief_couplings": [{"pair": "Cr1–Cr1", "distance_Å": 4.08, "neighbours": 1, "J_meV": 1.86}, {"pair": "Cr1–Cr1", "distance_Å": 4.15, "neighbours": 1, "J_meV": 0.5}, {"pair": "Cr1–Cr1", "distance_Å": 4.73, "neighbours": 1, "J_meV": -0.04}, {"pair": "Cr1–Cr1", "distance_Å": 5.58, "neighbours": 2, "J_meV": 1.26}, {"pair": "Cr1–Cr1", "distance_Å": 6.29, "neighbours": 1, "J_meV": 1.81}, {"pair": "Cr1–Cr1", "distance_Å": 6.38, "neighbours": 1, "J_meV": 0.25}, {"pair": "Cr1–Cr1", "distance_Å": 7.11, "neighbours": 2, "J_meV": 0.03}, {"pair": "Cr1–Cr1", "distance_Å": 7.19, "neighbours": 2, "J_meV": -0.04}, {"pair": "Cr1–Cr1", "distance_Å": 7.22, "neighbours": 1, "J_meV": -0.09}, {"pair": "Cr1–Cr1", "distance_Å": 7.24, "neighbours": 1, "J_meV": -0.34}, {"pair": "Cr1–Cr1", "distance_Å": 7.67, "neighbours": 1, "J_meV": 0.16}, {"pair": "Cr1–Cr1", "distance_Å": 7.92, "neighbours": 2, "J_meV": 0.16}, {"pair": "Cr1–Cr1", "distance_Å": 8.02, "neighbours": 2, "J_meV": 0.1}]}, "ground_state": {"method": "r²SCAN+U", "program": "dft", "energy_above_hull_meV_per_atom": 77, "magnetic_order": "ferromagnetic", "kind_of_order_is_decided_in_this_method": false}, "notes_on_the_results": {"notes": ["They are fitted to E = −Σ J e·e over pairs of unit vectors, so a positive J favours parallel spins. There are 13 couplings, out to 8.0 Å, which take in those of longer bonds. The fit misses the energies by 0.01 meV per spin, where those energies span 6.9 meV per spin.", "All of one atom's couplings add up to: Cr1 +7.12 meV.", "In the model this order is stable against every small turn, so no spiral, canting or other order lies lower.", "In a classical Monte Carlo (UppASD) it orders at 16 K, against 28 K in mean field. In one direction the order has next to no stiffness, so the Monte Carlo's figure depends much on the shape of the sample that was simulated, and isn't given as a value.", "The magnons are from linear spin-wave theory without anisotropy, and some spins twist almost freely, at least in one direction, so no stiffness is given for the long waves.", "The remaining notes are on the crystal's structure and ground state.", "The magnetic order is undecided, since the lowest states are too close to rank with confidence.", "The gap depends on the order: in r²SCAN+U and on the same k-points, another state, with opposed spins and no net moment, has a gap that is 0.11 eV wider.", "In our tests on oxides of tetravalent or pentavalent Cr, so narrow a gap in r²SCAN with a U was typically a quarter of HSE06's. So it may be several times too narrow, though the only one that we could set against measurement was too wide."]}, "run_times": {"this_property": ["r²SCAN+U single point, 24 runs (spin-polarised): from 19 s (18 atoms, 80 k-points) to 62 s (36 atoms, 40 k-points) on 16 vCPUs (AMD EPYC), summing to 15 min.", "UppASD, classical Heisenberg Monte Carlo temperature scan with the model's ground state and spin waves (2 spins and 18 couplings per cell, supercells of some thousands of spins): 21 s on 16 vCPUs (AMD EPYC).", "Together these used 4.1 vCPU-hours."]}}